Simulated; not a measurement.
{"formula": "Zn2AsPO7", "space_group": "Cm", "property": "large polarons", "method": {"name": "r²SCAN, by Fröhlich's model and Feynman's solution of it, from the band masses, the Born charges and the vibrations at Γ", "program": "dft", "known_error": "In our tests on six simple semiconductors and halides, the electrons' coupling lay within 20% of the value that follows from measurements in five (listed by Devreese, arXiv:cond-mat/0004497) and was half of it in CuCl (whose measured phonon we took from memory), and holes, edges of d or f bands and compounds of Pb, Bi or Po weren't tested."}, "notes": ["Spin–orbit coupling is left out. Where an edge is made of the levels of As, other than s levels, it can change that carrier's mass severalfold, and the other values change with the mass.", "Masses are in electron masses, at the polar phonons' energy from each band edge, and α is the Fröhlich coupling. The model leaves out short-range forces, which can trap a carrier whatever its α.", "Here k is in the reciprocal vectors of the cell that is given.", "The remaining notes are on the crystal's structure and ground state.", "The gap in r²SCAN is typically 20 to 30% too narrow, by our tests."], "caution": "Some of these results are doubtful; see the notes after them.", "values": {"electron_frohlich_coupling": null, "electron_polaron_binding_meV": null, "electron_polaron_mass_m_e": null, "hole_frohlich_coupling": null, "hole_polaron_binding_meV": null, "hole_polaron_mass_m_e": null, "mean_longitudinal_polar_phonon_meV": null}, "structure": {"cell": {"a": 6.682, "b": 8.31, "c": 4.726, "beta": 106.42}, "sites": [["Zn", "4b", 0, 0.1927, 0], ["As", "2a", 0.258, 0, 0.6182], ["P", "2a", 0.6954, 0, 0.4389], ["O", "2a", 0.0975, 0, 0.2756], ["O", "2a", 0.5096, 0, 0.5876], ["O", "2a", 0.8853, 0, 0.7164], ["O", "4b", 0.1893, 0.3481, 0.2607], ["O", "4b", 0.2527, 0.1678, 0.8145]], "relaxed_in": "r²SCAN", "starting_structure": "a calculated one from the Open Quantum Materials Database"}, "ground_state": {"method": "r²SCAN", "program": "dft", "energy_above_hull_meV_per_atom": 13, "magnetic_order": "none"}, "notes_on_the_results": {"notes": ["A vibration at Γ is imaginary, at 35i cm⁻¹, so the crystal would distort. That vibration's kinetic energy is 66% O and 31% Zn.", "ε∞ is 3.23. What follows is for the undistorted crystal, and leaves out any vibration that stays imaginary with the long wave's own field. By the others, 1/ε∞ − 1/ε₀, as a mean over directions, is 0.208. The longitudinal polar modes that screen most lie between 19 and 143 meV. One mean stands for them only roughly. Of all this, only ε∞ counts as a value.", "Electrons, at Γ: the conductivity mass is 0.40, and α uses ⟨√m⟩² = 0.40. Summed over the polar modes, α is 2.16, and with a mean phonon of 57 meV the length √(ħ/2mω) is 13.0 Å. The polaron is bound by 127 meV, and its mass is 0.60. None of these numbers for the electrons counts as a value, since the crystal would distort.", "Holes, at the zone-boundary point k = (0, 0, 0.5): the conductivity mass is 1.5, and α uses ⟨√m⟩² = 1.7. Summed over the polar modes, α is 4.58, and with a mean phonon of 57 meV the length √(ħ/2mω) is 6.3 Å. The polaron is bound by 279 meV, and its mass is 6.7. With the band's anisotropy, the coupling is taken to add to the polaron's mass as α = 5.25 would in a round band. By direction and band, the masses run from about 1.0 to 5.4 or more, so one mass stands for them only roughly. None of these numbers for the holes counts as a value, since the crystal would distort."]}, "run_times": {"this_property": ["r²SCAN DFPT Γ-point phonons, permittivity and Born charges with their ground state (11 atoms, 80 k-points, further k-points of its own for the field's response): 16 s on 16 vCPUs (AMD EPYC).", "r²SCAN single point with band energies, 2 runs (11 atoms, 80 k-points, bands at 105 k-points): 24 s each on 4 vCPUs (Intel Xeon).", "Together these used 7.5 vCPU-minutes."]}}